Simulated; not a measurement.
{"property": "core-level binding energies and their shifts (XPS)", "surface": "bare Ta(110)", "species": "MoCl5 (molybdenum pentachloride), after a reaction on the surface. It is split into Mo (bonded to the surface's Ta) and 5 × Cl (bonded to the surface's Ta). Within the adsorbate 5 Mo–Cl bonds opened.", "structure_from": "r²SCAN+rVV10 in our DFT code relaxed it, after a search with a learned potential. That search was for the whole adsorbate and met this product on the way, so other products may lie lower, and the barrier to it wasn't calculated. In that functional it lies at -10.94 eV from the clean slab and the free adsorbate.", "series": ["Core levels of the products of the adsorption of compounds of Mo on bare Ta(110), changing the ligands", "Core levels of the products of the adsorption of the compounds MCl5 on bare Ta(110), changing the central atom M", "Core levels of the products of the adsorption of MoCl5 on the close-packed faces of bare metals, changing the metal"], "slab": "The slab was cut from the bulk crystal, with 4 atomic layers. The lowest 2 are held at the bulk's places. Here its cell has 64 Ta, Mo and 5 Cl in all, on 1.23 nm², which makes 0.81 of the added species per nm².", "definition": "A binding energy is the energy that takes one electron out of that atom's core shell, with the other electrons relaxed and the nuclei held, as in the main line of an X-ray photoelectron spectrum (XPS). It counts from the Fermi level. For a shift from a gas, the clean face's work function is added. A shift is this line less the other, so that a positive one is a higher binding energy. Its initial-state part is the change in the depth of the shell's Kohn–Sham level without a hole, and its final-state part is the rest, which is negative where the hole is better screened. Satellites, multiplets and vibrations are left out.", "method": "Plane-wave PAW DFT in VASP 6.6.1, in r²SCAN, RPBE and PBEsol, all on that one structure, with a cutoff of 450 eV, real-space projectors, Gaussian smearing of 0.15 eV, a shifted 3×3 mesh, and the Coulomb kernel cut off across the vacuum. The PAW files are Ta_pv, Mo_sv and Cl_GW. Each energy is the difference of two self-consistent total energies, with and without the hole (ΔSCF). The hole is spherical and has no spin, and the rest of the core is frozen. The runs have no spin. The electron goes to the Fermi level. Our own classical correction, for a charge and its mirror image with the calculated dipole, takes out the repulsion of the hole's periodic images. Charges are Bader's, from critic2, and count the hole's own. They're only a rough guide to a shift, since a hole makes its atom's basin swell, and the border between two atoms of one element moves easily. So a species' gain of Bader electrons overstates what the hole draws from the slab, most of all where its atom is bonded to the surface. A bond here is a distance within about 0.4 Å of the sum of two covalent radii.", "scale": "The calculation gives only differences, so each functional is made to match one measured line of each element, which no shift depends on: Mo 3d5/2 at 227.9 eV from the Fermi level in molybdenum (as given by the X-Ray Data Booklet); Cl 2p3/2 at 207.39 eV in HCl gas (as given by Beach, 1985); Ta 4f7/2 at 21.6 eV from the Fermi level in tantalum (as given by the X-Ray Data Booklet).", "known_errors": "Our lab check was on faces of metals, clean and with atoms or small molecules. r²SCAN missed 19 measured shifts of the substrate's own top atoms by 0.07 eV on average, or 20% of their mean size (RPBE by 0.06 eV and PBEsol by 0.06 eV), and by 0.1 at most, and had the right sign in 15 of the 15 of 0.2 eV or more. It missed 34 binding energies by 0.20 eV on average, or 0.05% (RPBE by 0.26 eV and PBEsol by 0.27 eV), and by 0.7 at most. In a change of those from one species or surface to another it missed by 0.29 eV, or 23% of the changes' mean size. That met our own marks. It had no case like this one, with such a species on this sort of substrate, so these values' errors may be larger. A transition metal's own line in a compound is less sure: r²SCAN missed 6 measured shifts of Ti, Cr, Fe and Co between gases by 0.45 eV on average, or 18% (HSE06 by 0.30 eV). The scale of Mo is set in a metallic crystal, and carries over to other materials less well. On such scales r²SCAN's binding energies of gases were off from measurements by -0.1 to +0.1 eV for Sn, -1.2 to -0.3 eV for Ti, -1.1 to -0.3 eV for Cr, +0.3 to +0.4 eV for Fe and +0.2 to +0.9 eV for Co (at most 0.3%), and no other element was tested. A distance between such a line and another element's has that error too, and shifts between like compounds should be surer. On the molecules by which we chose the PAW files, r²SCAN's shifts differed on average from those of all-electron PySCF, whose whole core relaxes, by 0.17 eV for Mo (3%; 4 molecules; 0.04 eV in the final-state part alone), 0.09 eV for Cl (3%; 7 molecules; 0.03 eV in the final-state part alone) and 0.19 eV for Ta (6%; 3 molecules; 0.07 eV in the final-state part alone). In tests on Al, Cu or Ru, a line moved by 0.02 eV on average and 0.07 at most with the holes twice as far apart, at the same coverage (6 holes, in PBEsol); by 0.01 eV on average and 0.02 at most with a finer k-mesh (6 holes, in PBEsol); by 0.04 eV on average and 0.14 at most with a cutoff of 600 eV and exact projectors (6 holes, in r²SCAN). At the top of a tall species the holes' distance moved one by 0.11 eV. No thicker slab of a metal was tested. No shift of a surface species from a free molecule was checked against measurements, and such a one also has the error of the face's vacuum level. The lines are for this coverage, and include the field of the species in the other cells. In three PBEsol tests outside metals, a quarter of the coverage moved a line by 0.14 to 0.37 eV, or 14 to 27% of the species' change to the vacuum level. A line also depends on its structure: bonds 0.02 Å shorter moved one molecule's Hf 4f by 0.22 eV.", "not_calculated": "The lines of 1 further sort of atom in or beside the species.", "substrate": {"about": "Its own lines are of a hole in a supercell of 64 atoms of the bulk crystal, at the slab's calculated lattice. The scales' crystals have lattices of their own, so even a pure metal's line can differ a little from the one that sets its scale.", "binding_energy_eV": {"Ta 4f7/2": {"r²SCAN": 21.57, "RPBE": 21.57, "PBEsol": 21.57}}, "clean_face's_work_function_eV": {"r²SCAN": 4.89, "RPBE": 4.66, "PBEsol": 4.88}, "work_function_with_the_species_in_r²SCAN_eV": 4.12}, "lines": [{"line": "Mo 3d5/2", "atom": "Mo1", "which_is": "Mo, bonded to 4 Ta of the surface", "atoms_like_it_with_itself": 1, "bond_lengths_ang": {"surface Ta": [2.43, 2.49, 2.75, 2.76]}, "height_over_the_clean_face's_outermost_heavy_atom_ang": 1.7, "binding_energy_eV": {"r²SCAN": 226.66, "RPBE": 226.71, "PBEsol": 226.75}, "shifts": [{"from": "free Mo(CO)6's Mo bonded to 6 C", "eV": {"r²SCAN": -3.3, "RPBE": -3.34, "PBEsol": -3.16}, "initial-state_part_in_r²SCAN_eV": -0.22, "final-state_part_in_r²SCAN_eV": -3.08}], "in_r²SCAN": {"bader_charge_without_and_with_the_hole_e": [-0.38, -0.66], "species'_gain_of_bader_electrons_with_the_hole": 1.27, "correction_for_the_hole's_images_already_included_eV": 0.0}}, {"line": "Cl 2p3/2", "atom": "Cl2", "which_is": "Cl, bonded to 4 Ta of the surface", "atoms_like_it_with_itself": 1, "bond_lengths_ang": {"surface Ta": [2.5, 2.54, 2.91, 2.94]}, "height_over_the_clean_face's_outermost_heavy_atom_ang": 1.9, "binding_energy_eV": {"r²SCAN": 199.85, "RPBE": 199.85, "PBEsol": 199.88}, "shifts": [{"from": "free HCl's Cl bonded to H", "eV": {"r²SCAN": -2.65, "RPBE": -2.88, "PBEsol": -2.63}, "initial-state_part_in_r²SCAN_eV": 1.66, "final-state_part_in_r²SCAN_eV": -4.31}], "in_r²SCAN": {"bader_charge_without_and_with_the_hole_e": [-0.72, -0.17], "species'_gain_of_bader_electrons_with_the_hole": 0.55, "correction_for_the_hole's_images_already_included_eV": 0.0}}, {"line": "Cl 2p3/2", "atom": "Cl3", "which_is": "Cl, bonded to 3 Ta of the surface", "atoms_like_it_with_itself": 4, "bond_lengths_ang": {"surface Ta": [2.53, 2.56, 2.68]}, "height_over_the_clean_face's_outermost_heavy_atom_ang": 2.0, "binding_energy_eV": {"r²SCAN": 199.59, "RPBE": 199.61, "PBEsol": 199.63}, "shifts": [{"from": "free HCl's Cl bonded to H", "eV": {"r²SCAN": -2.91, "RPBE": -3.12, "PBEsol": -2.88}, "initial-state_part_in_r²SCAN_eV": 1.33, "final-state_part_in_r²SCAN_eV": -4.24}], "in_r²SCAN": {"bader_charge_without_and_with_the_hole_e": [-0.72, -0.16], "species'_gain_of_bader_electrons_with_the_hole": 0.55, "correction_for_the_hole's_images_already_included_eV": 0.0}}, {"line": "Ta 4f7/2", "atom": "Ta4", "which_is": "surface Ta bonded to 10 Ta, and to 2 Cl and Mo of the species", "atoms_like_it_with_itself": 2, "bond_lengths_ang": {"Ta": "2.82 to 3.41", "species Cl": [2.66, 2.68], "species Mo": [2.76]}, "height_over_the_clean_face's_outermost_heavy_atom_ang": 0.2, "binding_energy_eV": {"r²SCAN": 22.41, "RPBE": 22.36, "PBEsol": 22.36}, "shifts": [{"from": "the substrate's own line", "eV": {"r²SCAN": 0.84, "RPBE": 0.8, "PBEsol": 0.8}, "initial-state_part_in_r²SCAN_eV": 0.92, "final-state_part_in_r²SCAN_eV": -0.08}], "in_r²SCAN": {"bader_charge_without_and_with_the_hole_e": [0.48, -0.24], "correction_for_the_hole's_images_already_included_eV": 0.0}}, {"line": "Ta 4f7/2", "atom": "Ta5", "which_is": "surface Ta bonded to 10 Ta, and to 2 Cl of the species", "atoms_like_it_with_itself": 2, "bond_lengths_ang": {"Ta": "2.71 to 3.36", "species Cl": [2.57, 2.94]}, "height_over_the_clean_face's_outermost_heavy_atom_ang": 0.1, "binding_energy_eV": {"r²SCAN": 22.24, "RPBE": 22.21, "PBEsol": 22.22}, "shifts": [{"from": "the substrate's own line", "eV": {"r²SCAN": 0.68, "RPBE": 0.64, "PBEsol": 0.65}, "initial-state_part_in_r²SCAN_eV": 0.77, "final-state_part_in_r²SCAN_eV": -0.09}], "in_r²SCAN": {"bader_charge_without_and_with_the_hole_e": [0.2, -0.47], "correction_for_the_hole's_images_already_included_eV": 0.0}}, {"line": "Ta 4f7/2", "atom": "Ta6", "which_is": "surface Ta bonded to 10 Ta, and to Mo and Cl of the species", "atoms_like_it_with_itself": 1, "bond_lengths_ang": {"Ta": "2.81 to 3.45", "species Mo": [2.49], "species Cl": [2.54]}, "height_over_the_clean_face's_outermost_heavy_atom_ang": 0.0, "binding_energy_eV": {"r²SCAN": 21.91, "RPBE": 21.89, "PBEsol": 21.88}, "shifts": [{"from": "the substrate's own line", "eV": {"r²SCAN": 0.35, "RPBE": 0.32, "PBEsol": 0.32}, "initial-state_part_in_r²SCAN_eV": 0.27, "final-state_part_in_r²SCAN_eV": 0.08}], "in_r²SCAN": {"bader_charge_without_and_with_the_hole_e": [0.32, -0.39], "correction_for_the_hole's_images_already_included_eV": 0.0}}, {"line": "Ta 4f7/2", "atom": "Ta7", "which_is": "surface Ta bonded to 10 Ta, and to Cl of the species", "atoms_like_it_with_itself": 7, "bond_lengths_ang": {"Ta": "2.72 to 3.34", "species Cl": [2.52]}, "height_over_the_clean_face's_outermost_heavy_atom_ang": 0.0, "binding_energy_eV": {"r²SCAN": 21.96, "RPBE": 21.93, "PBEsol": 21.94}, "shifts": [{"from": "the substrate's own line", "eV": {"r²SCAN": 0.39, "RPBE": 0.36, "PBEsol": 0.37}, "initial-state_part_in_r²SCAN_eV": 0.5, "final-state_part_in_r²SCAN_eV": -0.11}], "in_r²SCAN": {"bader_charge_without_and_with_the_hole_e": [0.15, -0.54], "range_of_the_like_atoms'_initial-state_shifts_from_this_one_eV": [-0.02, 0.11], "correction_for_the_hole's_images_already_included_eV": 0.0}}], "agreement_of_the_functionals": {"shifts_whose_sign_they_agree_on": 7, "shifts_whose_sign_they_disagree_on": 0, "their_mean_span": "0.12 eV, or 7% of the shifts' mean size"}, "clean_face's_top_atoms'_binding_energies_in_r²SCAN_eV": ["Ta bonded to 10 Ta, 0.0 Å deep: 21.91", "Ta bonded to 14 Ta, 2.2 Å deep: 21.58"], "structure": {"about": "In Å, with z along the outward normal. The atoms with lines are numbered, and the rest of the species and the slab's nearest atoms follow.", "cell_ang": [[11.41, 0.0, 0.0], [-3.803, 10.757, 0.0], [0.0, 0.0, 19.0]], "atoms": ["Mo1 0.00 0.00 0.00", "Cl2 2.06 2.88 0.15", "Cl3 -3.55 0.54 0.25", "Ta4 1.99 -1.17 -1.51", "Ta5 0.13 4.26 -1.59", "Ta6 1.04 1.47 -1.71", "Ta7 4.97 -1.26 -1.71", "Cl 1.69 -3.17 0.25", "Cl -1.49 3.46 0.25", "Cl 3.76 -0.25 0.25", "Ta -0.90 -1.28 -1.86", "Ta 3.03 4.29 -1.67", "Ta -2.85 4.27 -1.71", "Ta -4.74 1.61 -1.71", "Ta 3.10 -3.93 -1.71", "Ta -3.72 -1.21 -1.62", "Ta 0.10 -3.91 -1.62", "Ta 3.97 1.54 -1.59", "Ta -1.76 1.48 -1.51", "Ta 3.94 -2.53 -3.95", "Ta 5.82 0.17 -3.94", "Ta 5.87 -3.90 -1.70", "Ta 2.03 2.87 -3.94", "Ta 0.12 0.16 -4.03", "Ta 1.07 5.53 -3.95", "Ta -0.83 2.85 -3.87", "Ta 2.97 0.17 -3.87", "Ta 1.07 -2.53 -3.90", "Ta 6.78 -2.53 -3.96", "Ta -1.78 5.55 -3.94"]}, "run_times": ["the ground state of a slab in VASP, in PBEsol and then RPBE and then r²SCAN (70 atoms): 1,924 s on 16 vCPUs (Intel Xeon).", "a core hole of a slab in VASP, in PBEsol and then RPBE and then r²SCAN, 7 runs (70 atoms): 2,000 to 2,884 s each on 16 vCPUs (AMD EPYC, Intel Xeon)."]}